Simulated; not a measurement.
{"formula": "Rb3Al2As3", "space_group": "P2_1/m", "property": "refractive index and optical absorption", "method": {"name": "r²SCAN+rVV10 by independent particles, moved to HSE06's gap, without excitons, local fields, phonons or spin–orbit coupling", "program": "dft", "known_error": "In our tests on 54 crystals with direct gaps over 1.2 eV, it missed the refractive index measured below the gap by 3% on average, while Abbe numbers were about a quarter too high, and absorption near the edge was often only half the measured."}, "notes": ["The onsets share the error of HSE06's gap. In our tests on 150 semiconductors to which it gave 1 to 4 eV, HSE06 missed the measured gap by 0.3 eV on average, and was up to about 1 eV too narrow in ionic ones.", "The remaining notes are on the crystal's structure and ground state.", "The gap in r²SCAN+rVV10 is typically 20 to 30% too narrow, by our tests."], "caution": "Some of these results are doubtful; see the notes after them.", "values": {"refractive_index_at_long_wavelengths": 2.57, "electronic_permittivity": 6.63, "refractive_index_at_589_nm": 2.96, "refractive_index_at_589_nm_by_polarisation": {"nearly perpendicular to the bc plane": 2.77, "at 6° from c": 3.03, "along b": 3.06}, "birefringence_at_long_wavelengths": 0.168, "birefringence_at_589_nm": 0.289, "abbe_number": null, "onset_of_direct_absorption_at_1_per_μm_eV": 2.23, "onset_above_band_gap_eV": 0.17, "onset_of_direct_absorption_at_10_per_μm_eV": 2.55, "direct_absorption_at_589_nm_per_μm": 0.0082, "efficiency_of_an_ideal_solar_cell_0.5_μm_thick_by_direct_absorption_percent": 16.1}, "structure": {"cell": {"a": 7.77, "b": 5.963, "c": 10.647, "beta": 109.86}, "sites": [["Rb", "2e", 0.0285, 0.25, 0.1466], ["Rb", "2e", 0.3569, 0.25, 0.9383], ["Rb", "2e", 0.9592, 0.25, 0.5905], ["Al", "4f", 0.485, 0.0003, 0.3462], ["As", "2e", 0.3174, 0.25, 0.4645], ["As", "2e", 0.6724, 0.25, 0.2641], ["As", "2e", 0.7279, 0.25, 0.8187]], "relaxed_in": "r²SCAN+rVV10", "starting_structure": "a guess, made by putting other elements into another crystal's structure, and relaxing or resizing it with learned potentials"}, "ground_state": {"method": "r²SCAN+rVV10", "program": "dft", "energy_above_hull_meV_per_atom": 0, "magnetic_order": "none"}, "notes_on_the_results": {"notes": ["Every transition is moved up by 0.28 eV, which makes the least direct gap 2.06 eV, as in HSE06. That is also its band gap.", "The transition across r²SCAN+rVV10's least direct gap, at Γ, is forbidden or nearly so: its Kane energy 2|p|²/m is under 0.01 eV. The first transition at that point whose mean Kane energy is 1 eV or more lies 0.34 eV higher.", "Some polarisation reaches 1 per μm at 2.18 eV, and at 2.51 eV all of them do, a spread of 0.32 eV. The first polarisation lies at 3° from c and the last nearly perpendicular to the bc plane, 84° apart.", "Up to 9 eV, the mean ε₂, smoothed by 0.1 eV, has a peak of 13 at 4.8 eV.", "Light of 589 nm lies above the direct gap, so the index there is the real part of a complex one, which we haven't tested and which can change fast with the wavelength. The mean index rises by 0.4863 from 656 to 486 nm, for an Abbe number of 4.0, which doesn't count, since the crystal absorbs at or near those wavelengths.", "Sunlight (AM1.5G) offers 13.3 mA/cm² above the band gap of 2.06 eV, of which a film 500 nm thick on a mirror, with no reflection at its front, absorbs 10.0. With only the radiative loss of a perfect absorber with that gap, a film's efficiency would be 16.1%."]}, "run_times": {"this_property": ["HSE06 single point with band energies (16 atoms, 24 k-points, bands at 9 k-points): 47 s on 16 vCPUs (Intel Xeon).", "r²SCAN+rVV10 single point with independent-particle optics (16 atoms, 36 k-points, 18-point k-mesh for the optics, 160 bands, k·p interpolation between the k-points): 80 s on 4 vCPUs (Intel Xeon).", "r²SCAN+rVV10 single point with independent-particle optics (16 atoms, 36 k-points, 1 k-point for the optics, 30 empty bands): 43 s on 4 vCPUs (Intel Xeon).", "Together these used 21 vCPU-minutes."]}}